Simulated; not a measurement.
{"formula": "Mg11Ag4Zn9", "space_group": "Cmmm", "property": "electric field gradients and quadrupole couplings", "method": {"name": "r²SCAN", "program": "dft", "known_error": "In our tests on 74 crystals, 83 quadrupole couplings of various elements lay typically 10% from the measured ones, and within 25% four times in five, though small ones can be far off."}, "notes": ["The gradients are for atoms at rest. Vzz is the tensor's principal value of largest size. A coupling is the size of eQVzz/h, for the isotope's tabulated quadrupole moment Q (Stone, IAEA, INDC(NDS)-0833, 2021). A site's number counts its element's sites in the structure's order."], "caution": "Some of these results are doubtful; see the notes after them.", "structure": {"cell": {"a": 13.636, "b": 19.249, "c": 3.223}, "sites": [["Mg", "2a", 0, 0, 0], ["Mg", "4g", 0.2283, 0, 0], ["Mg", "4i", 0, 0.1783, 0], ["Mg", "4i", 0, 0.361, 0], ["Mg", "8p", 0.2331, 0.1728, 0], ["Ag", "8q", 0.1531, 0.4162, 0.5], ["Zn", "2c", 0.5, 0, 0.5], ["Zn", "8q", 0.1138, 0.2678, 0.5], ["Zn", "8q", 0.1134, 0.0884, 0.5]], "relaxed_in": "r²SCAN", "starting_structure": "a calculated one from the Alexandria database"}, "values": {"sites": {"Mg1": {"Vzz_1e21_V_per_m2": -0.45, "asymmetry": 0.65, "isotope": "25Mg", "quadrupole_coupling_size_MHz": 2.16, "highest_NQR_line_MHz": 0.605}, "Mg2": {"Vzz_1e21_V_per_m2": -0.31, "asymmetry": 0.98, "isotope": "25Mg", "quadrupole_coupling_size_MHz": 1.5, "highest_NQR_line_MHz": 0.397}, "Mg3": {"Vzz_1e21_V_per_m2": null}, "Mg4": {"Vzz_1e21_V_per_m2": 0.49, "asymmetry": 0.13, "isotope": "25Mg", "quadrupole_coupling_size_MHz": 2.35, "highest_NQR_line_MHz": 0.703}, "Mg5": {"Vzz_1e21_V_per_m2": -0.29, "asymmetry": 0.31, "isotope": "25Mg", "quadrupole_coupling_size_MHz": 1.4, "highest_NQR_line_MHz": 0.412}, "Ag": {"Vzz_1e21_V_per_m2": 2.88, "asymmetry": 0.78}, "Zn1": {"Vzz_1e21_V_per_m2": 7.7, "asymmetry": 0.03, "Vzz_axis": "along c", "isotope": "67Zn", "quadrupole_coupling_size_MHz": 22.7, "highest_NQR_line_MHz": 6.82}, "Zn2": {"Vzz_1e21_V_per_m2": 1.03, "asymmetry": 0.91, "Vzz_axis": "along c", "isotope": "67Zn", "quadrupole_coupling_size_MHz": 3.03, "highest_NQR_line_MHz": 0.813}, "Zn3": {"Vzz_1e21_V_per_m2": -0.58, "asymmetry": 0.38, "Vzz_axis": "along a (towards a neighbouring Zn)", "isotope": "67Zn", "quadrupole_coupling_size_MHz": 1.71, "highest_NQR_line_MHz": 0.501}}}, "ground_state": {"method": "r²SCAN", "program": "dft", "energy_above_hull_meV_per_atom": 88, "magnetic_order": "none"}, "notes_on_the_results": {"notes": ["In 10²¹ V/m², Vzz comes out as +0.07 (asymmetry 0.84) at Mg3. That isn't given as a value, since it changes much with the k-points.", "At Zn2, a coarser mesh of k-points changes the gradient by 16%.", "At Zn3, a coarser mesh of k-points changes the gradient by 10%.", "At Mg1, Mg2, Mg4, Mg5 and Ag, a coarser mesh of k-points may change the gradient by up to a quarter, or by 0.04 × 10²¹ V/m² where it is small.", "Where the asymmetry is near 1, Vzz's sign and axis say little."]}, "run_times": {"this_property": ["r²SCAN single point with electric field gradients, 2 runs (24 atoms): 37 s (216 k-points) and 44 s (480 k-points) on 16 vCPUs (Intel Xeon)."]}}